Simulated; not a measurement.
{"material": "amorphous Si₉₅Al₅ oxide", "family": "silicate glasses and oxynitrides", "design": {"base": "Si", "second": "Al", "second_percent": 5, "third": null, "third_percent": 0, "fourth": null, "fourth_percent": 0, "nitrogen": 0}, "nominal_atomic_percent": {"Al": 1.68, "O": 66.39, "Si": 31.93}, "method": "One cell of this glass, which learned potentials quenched from the melt and DFT then relaxed. One cell's values scatter about the glass's. Springs kept the hot anions from pairing. So fast a quench leaves more disorder than a real glass has, and the composition may really crystallise or unmix. VASP then calculated the cells in r²SCAN+rVV10 at one k-point, without spin. A cell counts as relaxed if no force is over 0.15 eV/Å. A learned potential proposes how the ions follow a strain or a field, and directions in which it slides are pinned. That can leave one cell's modulus a fifth too high. The moduli are Voigt's averages, an upper bound. Neighbours are counted within 1.32 times the cation's usual distance to its three nearest anions, and their means are over the cations. The mean bond length averages each kind of bond's median. The formation energy is from the elements' crystals and molecules, whose runs had their own cutoff and k-meshes, with no correction. The electrons' responses are plain r²SCAN's. The spectrum is of independent electrons on a finer mesh, with the empty bands raised by HSE06's shift. Tauc's line is fitted where α is 30,000 to 200,000 per cm, and no gap is given where it ends well below the cells' lowest transitions. The index is at 633 nm, from ε∞ in a finite field, with that spectrum's dispersion.", "check_against_measurements": {"summary": "Against measurements on dense films and bulk glasses of oxides and oxynitrides, this method's mean error, and its root-mean-square error in a change, were: density 1% low and 5% (45 cases); Young's modulus 18% low and 21% (29 cases); index 1% high and 3% (34 cases); dielectric constant κ 3% low and 37% (76 cases); Tauc gap 13% low and 23% (31 cases, and 1 with no value). Over amorphous materials of all sorts, they were 1% high and 2% for 50 bond lengths, and 1% high and 13% for 53 coordination numbers. No formation energy or thermal conductivity was compared.", "properties": {"density": {"bar": "met", "least_change_taken_as_resolved": "12%"}, "Young's modulus": {"bar": "missed, with an error in a change of 21% (23% among films), against a bar of 11% and 64% for predicting no change", "least_change_taken_as_resolved": "26%"}, "refractive index": {"bar": "missed, with an error in a change of 4.1% among films, against a bar of 3.5% and 19% for predicting no change", "least_change_taken_as_resolved": "7%"}, "dielectric constant κ": {"bar": "missed, with an error in a change of 37% (45% among films), against a bar of 15% and 90% for predicting no change", "least_change_taken_as_resolved": "45%"}, "Tauc gap": {"bar": "missed, with an error in a change of 23%, against a bar of 9% and 39% for predicting no change", "least_change_taken_as_resolved": "26%"}, "mean bond length": {"bar": "missed, with an error in a change of 2.7% among films, against a bar of 2% and 22% for predicting no change", "least_change_taken_as_resolved": "4%"}, "mean coordination number": {"bar": "missed, with an error in a change of 13% (15% among films), against a bar of 10% and 69% for predicting no change", "least_change_taken_as_resolved": "17%"}}}, "atoms_in_the_cell": {"Al": 2, "O": 67, "Si": 32}, "density_g_per_cm3": 2.115, "youngs_modulus_gpa": 70.907, "mean_coordination": 4.029, "mean_bond_length_angstrom": 1.63, "formation_energy_ev_per_atom": -2.955, "static_dielectric_constant": 3.79, "refractive_index": 1.442, "tauc_gap_ev": 7.685, "bulk_modulus_gpa": 43.314, "shear_modulus_gpa": 28.891, "electronic_dielectric_constant": 2.06, "hse06_gap_between_levels_at_gamma_ev": 7.062, "failures": [], "structure_from_the_learned_potential": {"cubic_cell_side_angstrom": 11.691, "positions_angstrom": {"Al": [[9.055, 9.46, 1.911], [9.509, 5.783, 4.443]], "O": [[0.637, 0.864, 8.574], [9.656, 4.595, 10.377], [9.185, 4.017, 7.717], [11.087, 6.798, 4.476], [8.188, 8.473, 0.771], [0.881, 7.318, 6.328], [7.53, 3.537, 0.974], [1.923, 9.181, 8.032], [7.563, 1.422, 3.462], [6.559, 5.51, 2.375], [4.02, 1.364, 5.746], [2.141, 6.405, 11.269], [0.396, 9.477, 4.361], [5.408, 9.806, 0.18], [1.983, 5.903, 2.054], [6.32, 7.294, 9.435], [7.726, 8.337, 7.351], [3.467, 8.781, 10.222], [10.636, 2.113, 6.519], [6.126, 3.505, 3.92], [3.504, 7.469, 6.593], [9.977, 8.789, 5.81], [1.599, 0.108, 5.158], [11.647, 3.252, 8.527], [1.032, 10.442, 0.875], [4.215, 5.714, 9.732], [3.231, 7.369, 3.93], [8.956, 4.769, 3.168], [4.976, 7.249, 0.025], [2.802, 9.55, 5.362], [2.212, 11.003, 9.955], [3.167, 8.94, 1.133], [8.364, 6.853, 5.19], [2.05, 6.812, 8.677], [2.849, 0.084, 7.538], [11.113, 5.729, 8.615], [5.211, 0.259, 10.54], [1.084, 4.901, 6.85], [5.231, 8.772, 4.993], [7.635, 9.528, 5.114], [8.533, 3.184, 5.26], [8.485, 8.769, 9.808], [2.405, 10.623, 3.046], [3.204, 1.699, 9.58], [10.312, 9.544, 0.228], [8.336, 10.94, 2.282], [10.128, 7.163, 10.936], [5.015, 3.708, 1.342], [1.578, 5.374, 4.504], [6.36, 5.137, 11.063], [9.955, 8.672, 3.123], [0.489, 7.847, 1.094], [3.565, 11.53, 0.9], [6.551, 1.812, 5.907], [6.142, 0.425, 1.361], [8.871, 5.767, 0.888], [6.033, 10.978, 3.694], [8.566, 6.307, 8.688], [1.842, 4.517, 9.476], [0.761, 8.932, 10.404], [5.578, 2.756, 10.584], [11.539, 5.368, 0.496], [5.383, 1.396, 8.167], [4.032, 4.97, 3.422], [10.563, 4.765, 5.572], [5.705, 11.066, 6.323], [1.583, 2.196, 6.593]], "Si": [[1.102, 6.368, 0.812], [0.252, 9.188, 0.221], [4.848, 1.584, 9.697], [2.63, 5.871, 9.841], [7.994, 4.868, 1.886], [0.657, 4.692, 8.381], [7.047, 0.089, 2.688], [5.105, 11.391, 0.353], [2.209, 0.554, 8.952], [0.248, 2.049, 7.517], [5.38, 0.958, 6.588], [9.186, 8.445, 11.223], [5.401, 4.421, 2.782], [2.097, 9.43, 9.624], [6.115, 3.703, 0.118], [2.548, 10.413, 1.481], [0.491, 5.842, 5.618], [1.741, 10.347, 4.472], [4.266, 8.682, 11.65], [7.765, 7.687, 8.812], [9.617, 5.117, 8.834], [3.737, 8.249, 5.185], [2.709, 5.897, 3.485], [2.526, 0.939, 6.193], [2.08, 7.71, 7.351], [5.507, 6.355, 10.473], [10.074, 5.654, 11.54], [8.406, 8.318, 5.872], [9.732, 3.458, 6.295], [6.137, 10.116, 5.062], [7.194, 2.499, 4.607], [10.823, 8.486, 4.455]]}}, "structure_relaxed_by_dft": {"cubic_cell_side_angstrom": 11.67, "positions_angstrom": {"Al": [[9.031, 9.435, 1.897], [9.503, 5.773, 4.429]], "O": [[0.632, 0.857, 8.565], [9.63, 4.585, 10.354], [9.169, 4.019, 7.694], [11.069, 6.784, 4.459], [8.16, 8.44, 0.767], [0.874, 7.298, 6.319], [7.528, 3.522, 0.974], [1.913, 9.162, 8.023], [7.565, 1.427, 3.442], [6.554, 5.503, 2.369], [4.016, 1.346, 5.728], [2.132, 6.415, 11.248], [0.406, 9.451, 4.35], [5.403, 9.79, 0.19], [1.976, 5.887, 2.051], [6.297, 7.296, 9.42], [7.698, 8.332, 7.323], [3.472, 8.761, 10.203], [10.622, 2.107, 6.501], [6.112, 3.497, 3.914], [3.501, 7.452, 6.585], [9.967, 8.769, 5.806], [1.576, 0.109, 5.167], [11.612, 3.247, 8.516], [1.018, 10.431, 0.892], [4.21, 5.691, 9.725], [3.201, 7.363, 3.927], [8.952, 4.75, 3.163], [4.965, 7.226, 0.04], [2.805, 9.542, 5.367], [2.213, 10.983, 9.952], [3.153, 8.926, 1.133], [8.357, 6.835, 5.179], [2.047, 6.787, 8.661], [2.846, 0.078, 7.534], [11.092, 5.729, 8.599], [5.193, 0.257, 10.511], [1.088, 4.881, 6.845], [5.227, 8.751, 4.964], [7.633, 9.514, 5.079], [8.52, 3.189, 5.245], [8.47, 8.766, 9.78], [2.417, 10.613, 3.053], [3.193, 1.709, 9.566], [10.282, 9.525, 0.237], [8.31, 10.918, 2.248], [10.109, 7.151, 10.906], [5.011, 3.705, 1.332], [1.573, 5.344, 4.495], [6.369, 5.13, 11.039], [9.931, 8.657, 3.115], [0.477, 7.835, 1.109], [3.556, 11.517, 0.896], [6.551, 1.794, 5.888], [6.127, 0.451, 1.348], [8.857, 5.76, 0.887], [6.018, 10.972, 3.679], [8.538, 6.306, 8.668], [1.832, 4.499, 9.478], [0.759, 8.914, 10.397], [5.576, 2.751, 10.559], [11.521, 5.354, 0.49], [5.37, 1.391, 8.144], [4.029, 4.97, 3.418], [10.556, 4.759, 5.562], [5.705, 11.03, 6.314], [1.594, 2.2, 6.603]], "Si": [[1.097, 6.359, 0.813], [0.244, 9.175, 0.233], [4.837, 1.585, 9.673], [2.625, 5.854, 9.831], [7.987, 4.853, 1.883], [0.655, 4.684, 8.375], [7.034, 0.1, 2.669], [5.096, 11.377, 0.349], [2.204, 0.554, 8.948], [0.246, 2.043, 7.51], [5.377, 0.945, 6.571], [9.159, 8.428, 11.197], [5.392, 4.415, 2.776], [2.096, 9.411, 9.613], [6.116, 3.695, 0.111], [2.539, 10.403, 1.486], [0.489, 5.818, 5.61], [1.741, 10.333, 4.473], [4.262, 8.664, 11.639], [7.738, 7.688, 8.788], [9.592, 5.119, 8.815], [3.731, 8.235, 5.178], [2.699, 5.883, 3.481], [2.523, 0.935, 6.188], [2.074, 7.692, 7.34], [5.5, 6.344, 10.458], [10.056, 5.643, 11.517], [8.392, 8.306, 5.853], [9.72, 3.452, 6.278], [6.13, 10.097, 5.038], [7.187, 2.494, 4.593], [10.807, 8.469, 4.443]]}}, "run_times": ["melt and quench on the learned potential PET-MAD-S 1.6 (with VASP's single points, to correct its pressure), 5 runs (101 atoms): 6,419 to 7,019 s each on 4 vCPUs (AMD EPYC).", "r²SCAN+rVV10 relaxation in VASP, 6 runs (99 to 101 atoms): 194 to 413 s each on 16 vCPUs (AMD EPYC, Intel Xeon).", "r²SCAN response to a field in VASP, 4 runs (101 atoms): 1,042 to 2,317 s each on 16 vCPUs (AMD EPYC).", "r²SCAN+rVV10 force constants in VASP, 4 runs (101 atoms): 458 to 808 s each on 16 vCPUs (AMD EPYC, Intel Xeon).", "r²SCAN+rVV10 elastic constants in VASP, 6 runs (99 to 101 atoms): 796 to 1,124 s each on 16 vCPUs (AMD EPYC).", "HSE06 levels in VASP, 4 runs (101 atoms): 151 to 207 s each on 16 vCPUs (AMD EPYC).", "r²SCAN optical spectrum in VASP, 4 runs (101 atoms): 514 to 1,076 s each on 16 vCPUs (AMD EPYC).", "r²SCAN response to a field in VASP (again, by damped steps, as the Born charges had missed their sum rule), 3 runs (101 atoms): 1,732 to 3,153 s each on 16 vCPUs (AMD EPYC, Intel Xeon).", "melt and quench on the learned potential PET-MAD-S 1.6 (99 atoms): 9,451 s on 4 vCPUs (AMD EPYC)."]}